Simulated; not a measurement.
{"formula": "Ti2NiSb", "space_group": "P2_1/m", "property": "Mössbauer parameters", "of": {"nucleus": "121Sb"}, "method": {"name": "r²SCAN", "program": "dft", "known_error": "In our tests its isomer shifts missed 16 measured ones by 0.5 mm/s on average, and its quadrupole couplings missed 83 measured ones of various elements, three of them Sb's, by 10% in the median."}, "notes": ["The parameters are for atoms at rest. Velocities are for the γ ray of 37.13 keV. The coupling is eQVzz, for the ground level's tabulated quadrupole moment Q of −543 mb (Stone, IAEA, INDC(NDS)-0833, 2021).", "The isomer shift is against InSb, from the density at the nucleus by a straight line that is fitted to the measured shifts of 16 sites. In our tests that line put InSb itself at +0.47 mm/s, and not at zero. How well it ranks similar crystals hasn't been tested.", "Spin–orbit coupling is left out, which can move the gradients at and beside Sb. In our tests it moved some heavy elements' by next to nothing, and Bi's in Bi₂Se₃ by over half.", "Where the asymmetry is near 1, the signs and Vzz's axis say little."], "structure": {"cell": {"a": 5.326, "b": 3.7, "c": 7.272, "beta": 108.47}, "sites": [["Ti", "2e", 0.1689, 0.25, 0.4105], ["Ti", "2e", 0.7618, 0.25, 0.941], ["Ni", "2e", 0.1209, 0.25, 0.8047], ["Sb", "2e", 0.6114, 0.25, 0.2896]], "relaxed_in": "r²SCAN", "starting_structure": "a guess, made by putting other elements into a structure that a learned potential had relaxed, and scaling its cell"}, "values": {"sites": {"Sb": {"isomer_shift_mm_per_s": 2.1, "quadrupole_coupling_mm_per_s": -0.97, "Vzz_1e21_V_per_m2": 2.22, "asymmetry": 0.94, "Vzz_axis": "along b"}}}, "ground_state": {"method": "r²SCAN", "program": "dft", "energy_above_hull_meV_per_atom": 117, "magnetic_order": "none"}, "notes_on_the_results": {"notes": ["By Löwdin's projections, Sb's valence shell holds 1.57 s and 3.97 p electrons, of which the p orbital along the axis of Vzz holds 1.31 electrons, and the two across it 1.33 each on average. These counts move charge from anions to cations, so they compare only between sites with like neighbours, and to about 0.03 electron. In our tests an imbalance of under 0.2 electron followed the gradient poorly. In a few test crystals an s electron was worth about −19 mm/s of shift, and a p electron +1."]}, "run_times": {"this_property": ["r²SCAN single point with electric field gradients, 2 runs (8 atoms): 29 s (1,386 k-points) and 49 s (2,860 k-points) on 16 vCPUs (AMD EPYC).", "r²SCAN single point (8 atoms, 630 k-points): 19 s on 16 vCPUs (AMD EPYC).", "Together these used 26 vCPU-minutes."]}}